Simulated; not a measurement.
{"formula": "Cs3Sn2Br7", "space_group": "I4/mmm", "property": "electric field gradients and quadrupole couplings", "method": {"name": "r²SCAN+rVV10", "program": "dft", "known_error": "In our tests on 74 crystals, 83 quadrupole couplings of various elements lay typically 10% from the measured ones, and within 25% four times in five, though small ones can be far off."}, "notes": ["The gradients are for atoms at rest. Vzz is the tensor's principal value of largest size. A coupling is the size of eQVzz/h, for the isotope's tabulated quadrupole moment Q (Stone, IAEA, INDC(NDS)-0833, 2021). A site's number counts its element's sites in the structure's order.", "Spin–orbit coupling is left out, which can move the gradients at and beside Sn. In our tests it moved some heavy elements' by next to nothing, and Bi's in Bi₂Se₃ by over half.", "The remaining notes are on the crystal's structure and ground state.", "With spin–orbit coupling a gap in r²SCAN+rVV10 is usually too narrow, so it needn't be nearer the real one than the gap without."], "caution": "The crystal's structure or ground state is in some doubt; see the notes after the results.", "structure": {"cell": {"a": 5.765, "c": 29.273}, "sites": [["Cs", "2a", 0, 0, 0], ["Cs", "4e", 0, 0, 0.1797], ["Sn", "4e", 0, 0, 0.3995], ["Br", "2b", 0, 0, 0.5], ["Br", "4e", 0, 0, 0.3007], ["Br", "8g", 0, 0.5, 0.0961]], "relaxed_in": "r²SCAN+rVV10", "starting_structure": "a calculated one from the Alexandria database"}, "values": {"sites": {"Cs1": {"Vzz_1e21_V_per_m2": 1.21, "asymmetry": 0.0, "isotope": "133Cs", "quadrupole_coupling_size_MHz": 0.1, "highest_NQR_line_MHz": 0.022}, "Cs2": {"Vzz_1e21_V_per_m2": -2.85, "asymmetry": 0.0, "isotope": "133Cs", "quadrupole_coupling_size_MHz": 0.237, "highest_NQR_line_MHz": 0.051}, "Sn": {"Vzz_1e21_V_per_m2": -0.4, "asymmetry": 0.0}, "Br1": {"Vzz_1e21_V_per_m2": 20.2, "asymmetry": 0.0, "Vzz_axis": "along c (towards a neighbouring Sn)", "isotope": "79Br", "quadrupole_coupling_size_MHz": 151, "highest_NQR_line_MHz": 75.4}, "Br2": {"Vzz_1e21_V_per_m2": 12.7, "asymmetry": 0.0, "Vzz_axis": "along c (towards a neighbouring Sn)", "isotope": "79Br", "quadrupole_coupling_size_MHz": 94.7, "highest_NQR_line_MHz": 47.4}, "Br3": {"Vzz_1e21_V_per_m2": 22.1, "asymmetry": 0.1, "Vzz_axis": "at right angles to c (towards a neighbouring Sn)", "isotope": "79Br", "quadrupole_coupling_size_MHz": 165, "highest_NQR_line_MHz": 82.5}}}, "ground_state": {"method": "r²SCAN+rVV10", "program": "dft", "energy_above_hull_meV_per_atom": 9, "magnetic_order": "none"}, "notes_on_the_results": {"notes": ["By Löwdin's projections, Br1's p orbital along the axis of Vzz holds 1.65 electrons, and the two across it 1.89 each on average; Br2's p orbital along the axis of Vzz holds 1.70 electrons, and the two across it 1.88 each on average; Br3's p orbital along the axis of Vzz holds 1.63 electrons, and the two across it 1.87 each on average. These counts move charge from anions to cations, so they compare only between sites with like neighbours, and to about 0.03 electron. In our tests such counts followed large changes of a gradient, but not always those of about 10%.", "The remaining notes are on the crystal's structure and ground state.", "At its size, the gap in r²SCAN+rVV10 is typically 20 to 40% too narrow, by our tests, and can be under half the real one."]}, "run_times": {"this_property": ["r²SCAN+rVV10 single point with electric field gradients (12 atoms, 100 k-points): 33 s on 4 vCPUs (Intel Xeon).", "r²SCAN+rVV10 single point (12 atoms, 100 k-points): 43 s on 4 vCPUs (Intel Xeon).", "Together these used 5.1 vCPU-minutes."]}}